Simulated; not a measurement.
{"formula": "La6RhSe5", "space_group": "C2/m", "property": "plasma frequency and Fermi velocity", "method": {"name": "r²SCAN+rVV10", "program": "The DFT code and BoltzTraP2 26.3.1", "known_error": "In our tests on 28 metals, its plasma frequencies missed the measured ones by 13% in the median and were mostly too high, most of all in the magnets Fe and FeSn, at 1.7 and 2.6 times the measured."}, "notes": ["BoltzTraP2 interpolated the bands from 1241 irreducible k-points. The sums over the Fermi surface are at 300 K, without spin–orbit coupling. The plasma frequency is Drude's, unscreened. All electrons are taken to have one mean free path λ, which isn't calculated. Correlations that make electrons heavier are left out."], "structure": {"cell": {"a": 7.479, "b": 12.859, "c": 7.437, "beta": 109.79}, "sites": [["La", "4i", 0.2416, 0, 0.7529], ["La", "8j", 0.2389, 0.16, 0.2397], ["Rh", "2a", 0, 0, 0], ["Se", "2d", 0, 0.5, 0.5], ["Se", "4g", 0, 0.3341, 0], ["Se", "4h", 0, 0.1735, 0.5]], "relaxed_in": "r²SCAN+rVV10", "starting_structure": "a calculated one from the Alexandria database"}, "values": {"plasma_frequency_eV": 1.85, "rms_fermi_velocity_1e5_m_per_s": 2.36, "resistivity_times_mean_free_path_1e-16_ohm_m2": 36.1, "lowest_plasma_frequency_eV": 1.74, "highest_plasma_frequency_eV": 1.92, "resistivity_times_mean_free_path_along_best_axis_1e-16_ohm_m2": 34.3, "resistivity_times_mean_free_path_along_worst_axis_1e-16_ohm_m2": 39.1}, "ground_state": {"method": "r²SCAN+rVV10", "program": "dft", "energy_above_hull_meV_per_atom": 16, "magnetic_order": "none"}, "notes_on_the_results": {"notes": ["The plasma frequency is 1.92 eV at 10° from the normal to the bc plane, 1.88 at 10° from c and 1.74 along b, with a root mean square of 1.85. On their own k-mesh, these sums have 0.66 states per eV and atom at the Fermi level.", "The resistivity times λ is 34.3 × 10⁻¹⁶ Ω m² at 2° from the normal to the ab plane, 35.3 at 2° from a and 39.1 along b, with a harmonic mean of 36.1."]}, "run_times": {"this_property": ["r²SCAN+rVV10 single point with band energies, 7 runs (12 atoms, 135 k-points): from 15 s (bands at 77 k-points) to 96 s (bands at 1,241 k-points) on 16 vCPUs (AMD EPYC), summing to 4.8 min.", "BoltzTraP2, band interpolation and Boltzmann transport, 4 runs (12 atoms, 6 bands): from 2 s (77 irreducible k-points) to 7 s (1,241 irreducible k-points) on 4 vCPUs (AMD EPYC), summing to 16 s.", "Together these used 78 vCPU-minutes."]}}